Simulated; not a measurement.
{"formula": "TiS2", "space_group": "P-3m1", "property": "point defect", "of": {"defect": "interstitial Ti"}, "method": {"name": "r²SCAN+rVV10 supercell at one k-point, searched from several starting structures in PBEsol, corrected for its size, and set against HSE06's band edges", "program": "VASP 6.6.1, with our DFT code for the band edges and the permittivity, and pydefect 0.10.1 for the correction", "known_error": "This sort of defect wasn't checked systematically, but donors' levels deeper than 0.1 eV were 0.4 eV from measured ones on average, and anion vacancies' 0.6 eV; formation energies were 0.5 eV off for Schottky and Frenkel pairs, nearly all in halides, and a like calculation of neutral oxygen vacancies was 0.8 eV off."}, "notes": ["Charges from +4 to +2 were calculated, in a supercell of 54 atoms whose images lie 10.2 Å apart. There, at one mean-value k-point, away from Γ, VASP relaxed ten defect structures with PBEsol, and then, with r²SCAN+rVV10, the best at each charge that the defect held. A relaxation stops, often at its first step in the second functional, once it is predicted to gain under 4 meV more in the first or 8 meV in the second, and that gain is counted. One that runs out of steps may have up to 50 meV left. The size correction (after Kumagai and Oba) uses a static permittivity of 9 to 163 by axis.", "Only the nearest neighbours are listed, so longer bonds may be left out."], "caution": "Some of these results are doubtful; see the notes after them.", "structure": {"cell": {"a": 3.411, "c": 5.74}, "sites": [["Ti", "1a", 0, 0, 0], ["S", "2d", "1/3", "2/3", 0.2448]], "relaxed_in": "r²SCAN+rVV10", "starting_structure": "a measured one from the Crystallography Open Database"}, "values": {"host_band_gap_eV": 0.62, "stable_charges": [4, 3, 2, 1, 0], "further_charges_may_be_stable": true, "transition_levels": [{"charges": "+4/+3", "above_valence_band_eV": 0.59, "below_conduction_band_eV": 0.04, "kind": "shallow donor"}, {"charges": "+3/+2", "above_valence_band_eV": 0.6, "below_conduction_band_eV": 0.02, "kind": "shallow donor"}, {"charges": "+2/+1", "above_valence_band_eV": 0.61, "below_conduction_band_eV": 0.01, "kind": "shallow donor"}, {"charges": "+1/0", "above_valence_band_eV": 0.62, "below_conduction_band_eV": 0.0, "kind": "shallow donor"}], "formation_energy_with_fermi_level_at_valence_band_top_eV": {"+4": -2.95, "+3": -2.36, "+2": -1.76, "+1": -1.15, "0": -0.53}, "formation_energy_with_fermi_level_in_mid_gap_eV": -1.71, "growth_for_these_energies": {"favours_the_defect": "most", "chemical_potentials_from_elements_at_0_K_eV": {"Ti": -3.11}, "in_equilibrium_with": ["solid Ti₁₃S₂₄ from the Materials Project"]}, "opposite_growth": {"chemical_potentials_from_elements_at_0_K_eV": {"Ti": -4.35}, "in_equilibrium_with": ["solid TiS₃ from the Materials Project"], "adds_to_formation_energy_eV": 1.24}}, "ground_state": {"method": "r²SCAN+rVV10", "program": "our DFT code", "energy_above_hull_meV_per_atom": 0, "magnetic_order": "none"}, "notes_on_the_results": {"notes": ["Its formation energy is below zero at every Fermi level, so either the crystal takes up this defect in bulk, or a competing phase that would limit it isn't listed.", "Aligned by the mean electrostatic potential, HSE06's valence-band top lies 0.19 eV below r²SCAN+rVV10's, and its conduction-band bottom 0.31 eV above r²SCAN+rVV10's, whose gap is 0.12 eV with the supercell's settings. Unless it is said below, a deep level stays put while those edges move, so its depth changes by that edge's shift.", "The level (+4/+3) is shallow: no deeper state of its electron was found by a search that began in PBEsol, and a hydrogen-like model with a calculated band mass of 0.6 free-electron masses binds it by roughly 0.035 eV. The level (+3/+2) is shallow: no deeper state of its electron was found by a search that began in PBEsol, and a hydrogen-like model with a calculated band mass of 0.6 free-electron masses binds it by roughly 0.02 eV. The level (+2/+1) is shallow: no supercell had that charge, and a hydrogen-like model with a calculated band mass of 0.6 free-electron masses binds it by under 0.01 eV. The level (+1/0) is shallow: no supercell had that charge, and a hydrogen-like model with a calculated band mass of 0.6 free-electron masses binds it by under 0.01 eV.", "At a charge of +4, it has 6 S at 2.42 Å.", "From its element at 0 K, whatever else that would form, it costs 3.11 eV less.", "Where Ti has a partly filled d or f shell, its levels are less sure, since r²SCAN misplaces such a shell. No run was made at a charge of +1 and 0, so a deeper state there isn't ruled out. No run was made at a negative charge, since the search stops where PBEsol shows no level of the defect's own for more electrons, so such a state isn't ruled out.", "The remaining notes are on the crystal's structure and ground state.", "In r²SCAN+rVV10, a gap as narrow as this crystal's is often half the real one, or less."]}, "run_times": {"this_property": ["Our DFT code, r²SCAN single point, 2 runs (3 atoms): 4 s (196 k-points) and 5 s (847 k-points) on 4 vCPUs (AMD EPYC).", "Our DFT code, r²SCAN single point with band energies, 4 runs (3 atoms): from 4 s (450 k-points, bands at 6 k-points) to 6 s (450 k-points, bands at 232 k-points) on 4 vCPUs (AMD EPYC), summing to 20 s.", "Our DFT code, HSE06 single point with band energies (3 atoms, 288 k-points, bands at 3 k-points): 19 s on 16 vCPUs (AMD EPYC).", "Our DFT code, HSE06 single point (3 atoms, 288 k-points): 8 s on 16 vCPUs (AMD EPYC).", "Our DFT code, r²SCAN DFPT Γ-point phonons, permittivity and Born charges with their ground state (3 atoms, 847 k-points, 1,372-point k-mesh for the density and further k-points of its own for the field's response): 27 s on 16 vCPUs (AMD EPYC).", "pydefect, finite-size charge corrections, 13 runs: 3 to 4 s each on 4 vCPUs (AMD EPYC), summing to 40 s.", "Its runs, timed or not, include those on the perfect crystal, and any on an element, but not those behind its hull of competing phases."]}}